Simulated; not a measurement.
{"material": "amorphous SiO₂/largely crystalline HfO₂ with an oxide layer of 50% La and 50% Sr", "family": "dipole layers between amorphous silica and largely crystalline hafnia", "design": {"dopant": "La", "codopant": "Sr", "share": 50}, "added_cations_1e14_per_cm2": {"La": 3.63, "Sr": 3.63}, "method": "Learned potentials made this structure. NEP89 quenched the two films, and PET-MAD relaxed them, and then, with every mass set to 25 u, melted the middle of the stack at 5000 K, held it at 3200 K for 4.5 ps, cooled it to 1400 K in 9 ps and then to 100 K, and relaxed it. r²SCAN at 500 eV (PAW, Γ point, dipole correction) then relaxed it for up to 12 steps, towards 0.12 eV/Å. Atoms tagged 0 stayed where the potentials put them, and those tagged 2 moved as one body. The undoped stacks' and crystalline oxides' values were calculated beforehand in the DFT code, with the same PAW files. A threshold shift is the vacuum step of a blank, which is the same stack with a layer of HfO₂, less this stack's.", "check_against_measurements": "This method missed its check: for six elements, differences between mean shifts were 0.32 V off, where 0.25 was allowed and predicting no change gives 0.44. That supports a large change's direction, and not its size. The other quantities are unchecked. Measured with Sr alone, in other stacks: the most negative of five caps of unknown dose (Kirsch et al., Applied Physics Letters, 2008), whose shifts were 0.25 to 0.6 V in size (Sivasubramani et al., VLSI Symposium 2007).", "limits": "There is no silicon channel, gate metal or fixed charge, and the layer was put at the interface by hand. The potentials have no explicit long-range electrostatics. PET-MAD's energies favour large dipoles more than r²SCAN's do, so it probably exaggerates differences between layers. The slab's free faces can set its gap. The melt's height is fixed by an assumed volume for each oxide, which the added thickness mostly repeats.", "note": "This is one small glass. Its step scatters from glass to glass by 0.6 to 1.2 V, depending on the layer, so only the mean of many is a prediction. A state's shares are as the DFT code divides it among the atoms, and another division would give other shares.", "zero_of_the_shifts": "The blank only adds HfO₂ to HfO₂, which should shift nothing, yet its vacuum step lies 0.26 ± 0.05 V from that of the stack with no layer, for an unknown cause. So the zero of these shifts is unsure by about that much, and those from the blank were mostly more negative than the measured ones.", "threshold_shift_of_all_cells_V": {"mean": -0.976, "standard_error": 0.083, "cells": 127, "mean_from_the_stack_with_no_layer": -0.716}, "r2SCAN": {"vacuum_step_hafnia_less_silica_eV": -1.761, "slab_gap_eV": 3.761, "highest_filled_state_shares": {"Si": 0.04, "O": 0.94, "Hf": 0.0, "La": 0.0, "Sr": 0.02}, "lowest_empty_state_shares": {"Si": 0.0, "O": 0.39, "Hf": 0.61, "La": 0.0, "Sr": 0.0}, "threshold_shift_V": -0.331, "largest_force_left_eV_per_angstrom": 0.109, "dopants": {"La": {"effective_coordination_number": 5.04, "oxygen_bond_angstrom": 2.419, "share_of_its_oxygens_on_Si": 0.35, "share_of_its_oxygens_on_Hf": 0.53}, "Sr": {"effective_coordination_number": 5.47, "oxygen_bond_angstrom": 2.538, "share_of_its_oxygens_on_Si": 0.67, "share_of_its_oxygens_on_Hf": 0.24}}, "Si_O_Si_bridges": 44, "oxygens_on_one_Si": 8, "O_O_bonds": 0}, "structure_from_the_learned_potentials": {"cell_angstrom": [10.5, 10.5, 29.0], "elements": "Si O Si Si Si O O O O Si O O Si O O O O O Si O O Si O O Si Si O Si O Si O O O O Si O O Si O Si O O O Si Si O Si Si Si O Si O O O Si O O O O O O O O Si O O O O O Si O O O Hf Hf Hf Hf Hf Hf O Hf O Hf O O O O O Hf Hf O O O O Hf O O O Hf O O O O O Hf O O O O Hf Hf Hf Hf O O O O O O O O Hf O Hf O O O Hf O O O O Hf O O O O Hf O Hf O O Hf O O O La Sr La Sr La O O Sr O La O O O O O Sr", "tags": "111101100011101111100011001001100010010001111001001111000110010000110111121221211111212122211222211112121211212212112211112112211122112222221222111111111111111111", "positions_angstrom": [[7.311, 8.581, 11.69], [8.237, 9.914, 11.477], [5.041, 10.382, 12.039], [2.164, 7.02, 9.246], [8.864, 7.868, 6.198], [9.776, 1.256, 12.13], [1.268, 5.714, 9.64], [5.533, 2.681, 6.536], [7.373, 4.471, 5.896], [2.384, 2.802, 8.752], [1.104, 10.03, 11.52], [9.416, 4.239, 10.092], [4.684, 5.066, 11.831], [10.433, 10.126, 8.427], [3.073, 9.895, 9.548], [8.829, 1.263, 9.624], [9.536, 7.602, 9.995], [3.437, 1.892, 9.57], [8.146, 7.422, 9.286], [9.747, 3.645, 5.247], [7.304, 3.575, 8.34], [9.928, 2.061, 5.627], [5.545, 3.756, 12.348], [2.718, 10.134, 15.456], [4.35, 5.27, 8.656], [6.373, 3.944, 7.046], [2.197, 7.827, 10.694], [0.784, 9.171, 7.415], [3.167, 4.187, 8.537], [1.865, 4.962, 12.982], [0.554, 4.644, 11.948], [6.188, 0.344, 5.517], [8.029, 0.079, 7.362], [1.421, 7.861, 8.1], [0.506, 4.45, 10.317], [2.064, 2.247, 7.288], [4.922, 0.519, 7.87], [6.346, 2.438, 12.721], [10.311, 8.581, 6.278], [8.949, 4.845, 6.029], [3.718, 6.763, 8.735], [1.185, 1.287, 13.746], [6.013, 9.202, 12.526], [8.448, 4.609, 8.856], [4.228, 0.523, 9.308], [1.906, 10.106, 6.731], [2.13, 1.106, 6.155], [8.505, 0.941, 11.154], [5.07, 1.144, 6.37], [5.334, 5.141, 7.387], [2.48, 9.399, 10.968], [3.541, 9.739, 12.174], [5.303, 0.292, 10.494], [7.6, 5.886, 9.267], [7.746, 10.481, 5.757], [3.649, 1.097, 5.571], [9.071, 6.394, 5.524], [4.945, 5.093, 10.192], [8.026, 7.58, 12.686], [9.815, 1.931, 7.256], [0.899, 1.515, 5.156], [7.305, 1.946, 11.516], [9.45, 4.824, 7.586], [9.256, 0.728, 8.195], [8.181, 7.773, 7.684], [7.981, 8.925, 5.317], [4.928, 6.299, 12.8], [5.198, 1.218, 12.976], [8.751, 1.072, 5.04], [0.4, 0.234, 12.845], [6.941, 8.151, 10.166], [1.136, 3.076, 9.727], [5.385, 9.038, 19.932], [7.114, 9.117, 23.531], [5.414, 7.57, 18.271], [8.864, 6.532, 22.432], [5.362, 1.281, 22.43], [3.659, 5.028, 19.894], [5.362, 6.53, 22.433], [1.864, 6.322, 20.273], [7.109, 4.932, 19.777], [8.859, 6.258, 20.273], [8.853, 2.365, 18.344], [8.996, 5.271, 15.141], [1.861, 10.412, 23.901], [5.397, 7.531, 16.317], [0.117, 5.124, 21.953], [0.079, 3.576, 18.265], [0.114, 9.119, 23.532], [1.862, 6.531, 22.437], [0.11, 10.373, 21.948], [1.836, 0.731, 20.233], [7.138, 3.57, 18.173], [3.611, 10.368, 21.946], [0.114, 3.867, 23.534], [7.114, 2.394, 22.142], [1.861, 2.717, 23.957], [5.409, 6.262, 20.27], [8.845, 7.607, 18.468], [3.616, 1.266, 18.382], [0.585, 8.816, 18.654], [8.864, 7.968, 23.959], [0.074, 0.961, 18.165], [5.362, 10.409, 23.902], [7.11, 10.114, 19.773], [0.114, 7.65, 22.142], [5.174, 3.748, 19.649], [3.679, 6.125, 18.243], [8.861, 10.41, 23.906], [3.778, 10.307, 19.821], [8.864, 1.282, 22.432], [3.614, 9.117, 23.53], [10.467, 10.286, 19.862], [1.863, 7.971, 23.96], [5.409, 1.039, 20.266], [9.303, 8.101, 16.61], [7.115, 10.367, 21.946], [3.612, 7.643, 22.144], [7.141, 1.004, 18.277], [8.866, 9.008, 19.981], [7.123, 8.752, 18.209], [5.497, 2.214, 18.325], [0.113, 2.401, 22.139], [1.714, 2.248, 18.442], [0.066, 6.198, 18.301], [7.114, 7.644, 22.143], [8.86, 5.159, 23.904], [1.972, 7.357, 18.366], [8.877, 1.057, 20.24], [3.388, 8.776, 18.538], [5.363, 2.717, 23.956], [3.609, 5.116, 21.95], [0.041, 4.895, 19.842], [8.817, 3.757, 19.989], [7.111, 5.118, 21.948], [3.612, 2.394, 22.143], [5.361, 5.158, 23.906], [3.612, 3.866, 23.534], [8.865, 2.718, 23.959], [1.86, 1.283, 22.428], [5.171, 2.642, 16.436], [5.363, 7.968, 23.957], [7.113, 3.865, 23.532], [1.863, 5.16, 23.913], [2.058, 2.873, 16.664], [1.721, 7.296, 16.404], [0.645, 9.543, 16.052], [9.776, 3.003, 13.84], [0.525, 5.124, 16.122], [7.602, 7.527, 15.039], [7.103, 4.012, 15.845], [7.276, 2.662, 13.991], [1.734, 6.471, 13.508], [10.384, 7.513, 12.146], [10.346, 9.521, 13.752], [3.19, 1.787, 15.003], [1.615, 3.984, 14.247], [2.06, 3.738, 19.784], [3.116, 4.551, 12.042], [8.881, 2.67, 16.368], [7.187, 6.237, 18.219], [3.675, 7.731, 14.515]]}, "structure_after_r2SCAN": {"cell_angstrom": [10.5, 10.5, 29.0], "elements": "Si O Si Si Si O O O O Si O O Si O O O O O Si O O Si O O Si Si O Si O Si O O O O Si O O Si O Si O O O Si Si O Si Si Si O Si O O O Si O O O O O O O O Si O O O O O Si O O O Hf Hf Hf Hf Hf Hf O Hf O Hf O O O O O Hf Hf O O O O Hf O O O Hf O O O O O Hf O O O O Hf Hf Hf Hf O O O O O O O O Hf O Hf O O O Hf O O O O Hf O O O O Hf O Hf O O Hf O O O La Sr La Sr La O O Sr O La O O O O O Sr", "tags": "111101100011101111100011001001100010010001111001001111000110010000110111121221211111212122211222211112121211212212112211112112211122112222221222111111111111111111", "positions_angstrom": [[7.247, 8.58, 11.643], [8.009, 10.028, 11.522], [5.065, 10.376, 12.006], [2.168, 7.029, 9.241], [8.864, 7.868, 6.198], [9.744, 1.229, 12.132], [1.233, 5.733, 9.557], [5.533, 2.681, 6.536], [7.373, 4.471, 5.896], [2.384, 2.802, 8.752], [1.06, 9.998, 11.51], [9.416, 4.221, 10.08], [4.735, 5.012, 11.704], [10.433, 10.126, 8.427], [3.05, 9.905, 9.532], [8.857, 1.263, 9.622], [9.526, 7.664, 10.007], [3.431, 1.892, 9.578], [8.154, 7.436, 9.276], [9.747, 3.645, 5.247], [7.304, 3.575, 8.34], [9.928, 2.061, 5.627], [5.281, 3.561, 12.297], [3.214, 10.349, 15.219], [4.35, 5.27, 8.656], [6.373, 3.944, 7.046], [2.218, 7.828, 10.698], [0.784, 9.171, 7.415], [3.167, 4.187, 8.537], [1.964, 5.028, 12.803], [0.579, 4.735, 11.873], [6.188, 0.344, 5.517], [8.029, 0.079, 7.362], [1.421, 7.861, 8.1], [0.504, 4.473, 10.253], [2.064, 2.247, 7.288], [4.922, 0.519, 7.87], [6.424, 2.502, 12.658], [10.311, 8.581, 6.278], [8.949, 4.845, 6.029], [3.718, 6.763, 8.735], [1.189, 1.15, 13.788], [5.868, 9.058, 12.455], [8.445, 4.606, 8.852], [4.217, 0.524, 9.3], [1.906, 10.106, 6.731], [2.13, 1.106, 6.155], [8.467, 0.993, 11.137], [5.07, 1.144, 6.37], [5.334, 5.141, 7.387], [2.453, 9.416, 10.955], [3.511, 9.866, 12.137], [5.314, 0.307, 10.471], [7.634, 5.896, 9.288], [7.746, 10.481, 5.757], [3.649, 1.097, 5.571], [9.071, 6.394, 5.524], [5.089, 5.043, 10.104], [8.004, 7.626, 12.637], [9.815, 1.931, 7.256], [0.899, 1.515, 5.156], [7.34, 2.107, 11.396], [9.45, 4.824, 7.586], [9.256, 0.728, 8.195], [8.181, 7.773, 7.684], [7.981, 8.925, 5.317], [5.087, 6.174, 12.707], [5.463, 1.127, 12.988], [8.751, 1.072, 5.04], [0.342, 0.189, 12.829], [6.928, 8.176, 10.107], [1.138, 3.08, 9.726], [6.088, 9.184, 19.547], [7.783, 9.232, 23.191], [6.055, 7.701, 18.006], [9.533, 6.648, 22.092], [6.031, 1.396, 22.09], [4.297, 5.143, 19.559], [6.031, 6.645, 22.094], [2.54, 6.441, 19.954], [7.732, 5.047, 19.461], [9.523, 6.386, 19.945], [9.46, 2.567, 17.941], [9.299, 5.606, 14.641], [2.53, 10.526, 23.561], [5.985, 7.651, 16.048], [0.786, 5.239, 21.613], [0.732, 3.626, 17.995], [0.782, 9.234, 23.192], [2.531, 6.646, 22.097], [0.778, 10.488, 21.608], [2.478, 0.849, 19.895], [7.726, 3.733, 17.862], [4.28, 10.483, 21.606], [0.782, 3.982, 23.194], [7.783, 2.509, 21.802], [2.529, 2.832, 23.618], [6.053, 6.407, 19.938], [9.516, 7.695, 18.227], [4.279, 1.38, 18.094], [1.193, 8.905, 18.353], [9.533, 8.083, 23.619], [0.692, 1.041, 17.764], [6.031, 10.524, 23.563], [7.788, 10.288, 19.392], [0.783, 7.764, 21.802], [5.811, 3.872, 19.355], [4.344, 6.252, 17.911], [9.53, 10.525, 23.567], [4.445, 10.444, 19.495], [9.533, 1.396, 22.092], [4.282, 9.232, 23.19], [11.107, 10.427, 19.515], [2.532, 8.086, 23.621], [6.102, 1.157, 19.937], [10.038, 7.918, 16.32], [7.784, 10.482, 21.606], [4.281, 7.758, 21.805], [7.787, 1.15, 17.864], [9.506, 9.155, 19.674], [7.84, 8.887, 17.808], [6.12, 2.366, 17.971], [0.781, 2.516, 21.799], [2.356, 2.351, 18.125], [0.76, 6.285, 18.017], [7.783, 7.759, 21.803], [9.529, 5.274, 23.564], [2.623, 7.467, 18.044], [9.527, 1.198, 19.89], [4.019, 8.882, 18.291], [6.032, 2.832, 23.616], [4.278, 5.231, 21.61], [0.725, 4.963, 19.516], [9.442, 3.899, 19.636], [7.779, 5.233, 21.608], [4.281, 2.509, 21.803], [6.03, 5.274, 23.566], [4.28, 3.981, 23.194], [9.533, 2.833, 23.62], [2.529, 1.398, 22.088], [5.705, 2.941, 16.176], [6.032, 8.083, 23.617], [7.782, 3.98, 23.192], [2.532, 5.275, 23.573], [2.79, 3.0, 16.416], [2.371, 7.528, 16.096], [1.199, 9.737, 15.814], [9.962, 3.119, 13.688], [0.779, 5.664, 15.664], [8.126, 8.22, 14.964], [7.447, 4.492, 15.606], [7.406, 2.953, 13.818], [1.818, 6.49, 13.458], [10.322, 7.386, 12.156], [10.252, 9.482, 13.726], [3.476, 1.992, 14.604], [1.855, 3.961, 14.001], [2.717, 3.852, 19.471], [3.102, 4.752, 11.705], [9.426, 3.082, 16.04], [7.822, 6.364, 17.912], [4.18, 7.765, 14.308]]}, "run_times": ["melt and quench of 2 cells with the learned potential PET-MAD, 64 runs (162 atoms): 2,197 to 5,242 s each on 4 vCPUs (AMD EPYC, Intel Xeon).", "r²SCAN relaxation, 128 runs (162 atoms): 117 to 1,333 s each on 16 vCPUs (AMD EPYC, Intel Xeon).", "HSE06 single point, 4 runs (162 atoms): 443 to 691 s each on 16 vCPUs (AMD EPYC)."]}